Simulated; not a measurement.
{"formula": "RhPd12Pt3", "space_group": "P4/mmm", "property": "electric field gradients and quadrupole couplings", "method": {"name": "r²SCAN", "program": "our DFT code", "known_error": "These runs use our DFT code's usual PAW data, as the ground state did."}, "notes": ["The gradients are for atoms at rest. Vzz is the tensor's principal value of largest size. A coupling is the size of eQVzz/h, for the isotope's tabulated quadrupole moment Q (Stone, IAEA, INDC(NDS)-0833, 2021). A site's number counts its element's sites in the structure's order.", "Spin–orbit coupling is left out, which can move the gradients at and beside Pt. In our tests it moved some heavy elements' by next to nothing, and Bi's in Bi₂Se₃ by over half.", "The gradients are those of the magnetic state, whose order, uneven filling of the orbitals or slight distortion can give a site a gradient or an asymmetry that the structure's symmetry forbids. Where it makes a site's atoms differ, the largest is given. An NQR line leaves out the hyperfine field of that order, which would split it.", "The remaining notes are on the crystal's structure and ground state.", "The magnetic orders were compared without spin–orbit coupling, which is strong on Rh, and can change which is lowest.", "r²SCAN can give a metal moments that are too large, or that the real one lacks, and can choose the wrong order."], "caution": "Some of these results are doubtful; see the notes after them.", "structure": {"cell": {"a": 3.908, "c": 15.662}, "sites": [["Rh", "1a", 0, 0, 0], ["Pd", "1c", 0.5, 0.5, 0], ["Pd", "1d", 0.5, 0.5, 0.5], ["Pd", "2h", 0.5, 0.5, 0.2484], ["Pd", "4i", 0, 0.5, 0.1229], ["Pd", "4i", 0, 0.5, 0.3748], ["Pt", "1b", 0, 0, 0.5], ["Pt", "2g", 0, 0, 0.2498]], "relaxed_in": "r²SCAN", "starting_structure": "a calculated one from the Alexandria database"}, "values": {"sites": {"Rh": {"Vzz_1e21_V_per_m2": null}, "Pd1": {"Vzz_1e21_V_per_m2": -0.88, "asymmetry": 0.0, "isotope": "105Pd", "quadrupole_coupling_size_MHz": 14.0, "highest_NQR_line_MHz": 4.21}, "Pd2": {"Vzz_1e21_V_per_m2": -1.59, "asymmetry": 0.0, "isotope": "105Pd", "quadrupole_coupling_size_MHz": 25.4, "highest_NQR_line_MHz": 7.62}, "Pd3": {"Vzz_1e21_V_per_m2": -1.15, "asymmetry": 0.0, "isotope": "105Pd", "quadrupole_coupling_size_MHz": 18.4, "highest_NQR_line_MHz": 5.53}, "Pd4": {"Vzz_1e21_V_per_m2": -0.76, "asymmetry": 0.4, "isotope": "105Pd", "quadrupole_coupling_size_MHz": 12.1, "highest_NQR_line_MHz": 3.52}, "Pd5": {"Vzz_1e21_V_per_m2": -1.51, "asymmetry": 0.18, "isotope": "105Pd", "quadrupole_coupling_size_MHz": 24.1, "highest_NQR_line_MHz": 7.19}, "Pt1": {"Vzz_1e21_V_per_m2": 0.39, "asymmetry": 0.0, "Vzz_axis": "along c"}, "Pt2": {"Vzz_1e21_V_per_m2": -0.78, "asymmetry": 0.0, "Vzz_axis": "along c"}}}, "ground_state": {"method": "r²SCAN", "program": "our DFT code", "energy_above_hull_meV_per_atom": 22, "magnetic_order": "ferromagnetic"}, "notes_on_the_results": {"notes": ["In 10²¹ V/m², Vzz comes out as −0.49 (asymmetry 0.00) at Rh. That isn't given as a value, since it changes much with the k-points.", "At Pt1, a coarser mesh of k-points changes the gradient by 14%.", "At Pt2, a coarser mesh of k-points changes the gradient by 16%.", "By Löwdin's projections in our DFT code, Pt1's d orbitals hold 8.96 electrons, and dxy + dx²−y² − (dxz + dyz)/2 − dz² is +0.01, with z along the axis of Vzz; Pt2's d orbitals hold 8.99 electrons, and dxy + dx²−y² − (dxz + dyz)/2 − dz² is −0.01, with z along the axis of Vzz. These counts move charge from anions to cations, so they compare only between sites with like neighbours, and to about 0.03 electron. A positive imbalance makes Vzz more positive, but uneven p orbitals, which aren't counted, often outweigh it.", "The gradient at Pd1, Pd2, Pd3, Pd4, Pd5, Pt1 and Pt2 is what is left of large parts that cancel. In our repeats of gradients over 0.3 × 10²¹ V/m² that passed our other checks, our DFT code's and VASP's sizes differed by over a quarter at 3 of 36 sites of Pd.", "At Pd1, Pd2, Pd3, Pd4 and Pd5, a coarser mesh of k-points may change the gradient by up to a quarter, or by 0.04 × 10²¹ V/m² where it is small.", "We haven't compared a gradient at Pt1 and Pt2 with measurement, so the known error doesn't cover it."]}, "run_times": {"this_property": ["Our DFT code, r²SCAN single point with electric field gradients (16 atoms, 768 k-points, spin-polarised): 82 s on 16 vCPUs (Intel Xeon).", "Our DFT code, r²SCAN single point with electric field gradients on a coarser k-mesh as a check (16 atoms, 392 k-points, spin-polarised): 4.9 min on 4 vCPUs (Intel Xeon).", "Our DFT code, r²SCAN single point (16 atoms, 1,152 k-points, spin-polarised): 2.4 min on 16 vCPUs (Intel Xeon).", "Together these used 80 vCPU-minutes."]}}